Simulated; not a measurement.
{"formula": "Ba2Zn4GaAl3", "space_group": "P-4m2", "property": "electric field gradients and quadrupole couplings", "method": {"name": "r²SCAN", "program": "dft", "known_error": "In our tests on 74 crystals, 83 quadrupole couplings of various elements lay typically 10% from the measured ones, and within 25% four times in five, though small ones can be far off."}, "notes": ["The gradients are for atoms at rest. Vzz is the tensor's principal value of largest size. A coupling is the size of eQVzz/h, for the isotope's tabulated quadrupole moment Q (Stone, IAEA, INDC(NDS)-0833, 2021). A site's number counts its element's sites in the structure's order."], "caution": "Some of these results are doubtful; see the notes after them.", "structure": {"cell": {"a": 4.494, "c": 11.103}, "sites": [["Ba", "2g", 0, 0.5, 0.2498], ["Zn", "1a", 0, 0, 0], ["Zn", "1b", 0.5, 0.5, 0], ["Zn", "2g", 0, 0.5, 0.6299], ["Ga", "1c", 0.5, 0.5, 0.5], ["Al", "1d", 0, 0, 0.5], ["Al", "2g", 0, 0.5, 0.8761]], "relaxed_in": "r²SCAN", "starting_structure": "a calculated one from the Alexandria database"}, "values": {"sites": {"Ba": {"Vzz_1e21_V_per_m2": 3.22, "asymmetry": 0.32, "isotope": "137Ba", "quadrupole_coupling_size_MHz": 18.4, "highest_NQR_line_MHz": 9.34}, "Zn1": {"Vzz_1e21_V_per_m2": -2.6, "asymmetry": 0.0, "isotope": "67Zn", "quadrupole_coupling_size_MHz": 7.67, "highest_NQR_line_MHz": 2.3}, "Zn2": {"Vzz_1e21_V_per_m2": -2.61, "asymmetry": 0.0, "isotope": "67Zn", "quadrupole_coupling_size_MHz": 7.7, "highest_NQR_line_MHz": 2.31}, "Zn3": {"Vzz_1e21_V_per_m2": 0.76, "asymmetry": 0.78, "isotope": "67Zn", "quadrupole_coupling_size_MHz": 2.23, "highest_NQR_line_MHz": 0.611}, "Ga": {"Vzz_1e21_V_per_m2": -4.41, "asymmetry": 0.0, "isotope": "69Ga", "quadrupole_coupling_size_MHz": 18.2, "highest_NQR_line_MHz": 9.11}, "Al1": {"Vzz_1e21_V_per_m2": -2.02, "asymmetry": 0.0, "Vzz_axis": "along c", "isotope": "27Al", "quadrupole_coupling_size_MHz": 7.16, "highest_NQR_line_MHz": 2.15}, "Al2": {"Vzz_1e21_V_per_m2": 0.55, "asymmetry": 0.14, "Vzz_axis": "along c (towards a neighbouring Zn)", "isotope": "27Al", "quadrupole_coupling_size_MHz": 1.96, "highest_NQR_line_MHz": 0.586}}}, "ground_state": {"method": "r²SCAN", "program": "dft", "energy_above_hull_meV_per_atom": 59, "magnetic_order": "none"}, "notes_on_the_results": {"notes": ["By Löwdin's projections, Al1's p orbital along the axis of Vzz holds 0.95 electrons, and the two across it 0.74 each on average; Al2's p orbital along the axis of Vzz holds 0.92 electrons, and the two across it 0.93 each on average. These counts move charge from anions to cations, so they compare only between sites with like neighbours, and to about 0.03 electron. In our tests such counts followed large changes of a gradient, but not always those of about 10%.", "At Ba, Zn1, Zn2, Zn3 and Ga, a coarser mesh of k-points may change the gradient by up to a quarter, or by 0.04 × 10²¹ V/m² where it is small."]}, "run_times": {"this_property": ["r²SCAN single point with electric field gradients (10 atoms, 1,690 k-points): 24 s on 16 vCPUs (AMD EPYC).", "r²SCAN single point with electric field gradients (10 atoms, 784 k-points): 38 s on 4 vCPUs (AMD EPYC).", "r²SCAN single point (10 atoms, 384 k-points): 40 s on 4 vCPUs (AMD EPYC).", "Together these used 12 vCPU-minutes."]}}